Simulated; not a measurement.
{"step": "Mo((CH3)3CN)2Cl2* → Mo((CH3)3CN)2Cl* + Cl*", "covered_by": "H*, 20 in the cell, or 11.4 a nm²", "face": "Mo(110)", "about": "Part of a network of reactions for the thermal atomic layer deposition of Mo on itself. The slab was cut from the crystal at rev-vdW-DF2's lattice (a = 3.149 Å), and is 6.7 Å thick, with its lowest 50% of atoms held. In rev-vdW-DF2's tests of this slab with Cl, CO and an adatom, a finer k-mesh than the energies' moved an energy of adsorption by up to 0.03 eV (1.5%), a wider cell (where the site was the same) by 0.02 eV (0.8%), and more held layers by 0.02 eV (0.9%), where the percentages are of those energies' mean size. ", "method": "Plane-wave PAW DFT in our DFT code. rev-vdW-DF2 made the structures and vibrations, from starts that learned potentials proposed, and r²SCAN+rVV10, optB88-vdW and RPBE are single points on those structures. optB88-vdW is close kin to rev-vdW-DF2, so their agreement shows little. RPBE has no dispersion, so it binds large fragments too weakly, to the slab and to each other. A star marks what is adsorbed. Energies are electronic, with no zero-point energy unless they say so. PET-MAD ran with D3 dispersion. The slab is Mo100, with its lowest 50 atoms held, in a cell of 1.75 nm² by 27.5 Å, with a dipole correction. Its k-mesh is 2×2 shifted for structures and 3×3 for energies, which are extrapolated from a Gaussian smearing of 0.2 eV. Each energy had a search for lower electronic states. rev-vdW-DF2's also tested for a magnet, and the other methods have spin only where it found one. In a bond or a structure the slab's atoms are marked (s) and the layer's (l), and z is from the slab's highest atom under the layer alone. Atoms count as bonded within 1.22 times the sum of their covalent radii plus 0.1 Å, and hollows of different stacking aren't told apart. Wavenumbers are with the slab held still, so by the reduced mass the stretch of a bond to one of its atoms is too low, by up to about half where that atom is much the lighter. The layer is held still too, so the stretch of a heavy atom's bond to one of its light atoms can be several times too low. The layer's copies are spectators, and whatever the equation names is added to them. Every structure has that same count, which stay whole on the slab but are arranged anew, and its energy is taken against the layer alone, as its own search arranged it, which needn't be the lowest way. What is added can squeeze the spectators into the rest of a small cell, which can cost more than on a wide face at this coverage. Only a metal atom that is added, bare or in a complex, may bond to spectators, and not if one of its ligands is their like. Any other bond to one counts as another species, and so as another step. Whether such a layer would form, or last at a process's temperature, isn't tested here. Each reactant and product is at its lowest found, in a cell of its own with the whole layer. But Mo((CH3)3CN)2Cl2* was sought by landing the free molecule, so a lower form may lie behind a barrier. A path may pass through such a form, and the values still count from the given one.", "the_layer_alone_in_rev-vdW-DF2": {"copies_by_their_bonds": {"H to 3 Mo": 20}}, "search": "The learned potential PET-MAD began 18 scans and 40 guesses with the bonds half made, tried tops in 64 further arrangements of the spectators, and refined the lowest. DFT tried 1 of its lowest paths, and a lower one may exist. Moves between sites, of the spectators too, are taken to be faster than the step.", "known_errors": ["Against 15 barriers of small molecules on Ru, Rh, Ir and NiAl, derived from measurements (three are those of functionals that match molecular beams, one of them RPBE), the mean absolute error was 0.41 eV (46% of the mean size) in rev-vdW-DF2, 0.50 (55%) in r²SCAN+rVV10, 0.35 (39%) in optB88-vdW and 0.16 (18%) in RPBE. On average rev-vdW-DF2 put the 7 from the gas 0.56 eV (77%) too low, the 5 splittings on the surface 0.29 eV (31%) too low and the 3 recombinations 0.28 eV (22%) too high. In rev-vdW-DF2, 29 differences between them of over 0.2 eV (0.87 on average) were 58% off, and 86% had the right sign. So rev-vdW-DF2 missed our pass mark (0.2 eV and 25%, with differences under 50% off and 85% right in sign). RPBE met it. Trends between faces are barely tested. No measured case had a halogen, a precursor or a large ligand, or was on Mo or a silicide.", "In all 26 whole reactions that were checked against tabulated enthalpies (of metal halides, carbonyls and RuO₄), all four methods put the way from the gaseous precursor to the film too far uphill, by a mean 1.6 to 1.9 eV a molecule (47% to 57% of the mean size). Their spread doesn't show this error, and how it's shared among the steps is unknown.", "That check is of clean faces. Among spectators only two values were checked, water's binding among O on Ru and CO's barrier to burning among O on Rh (with 0.44 of a layer, against the measured 0.5), and the mean absolute error was 0.18 eV (20% of the mean size) in rev-vdW-DF2, 0.33 (37%) in r²SCAN+rVV10, 0.18 (21%) in optB88-vdW and 0.27 (30%) in RPBE. These are too few for a pass.", "A lower arrangement may exist. A fragment that is no step's reactant has seldom had such a start.", "Of 161 random states and tops on covered faces, a search twice as long from another seed found one lower by over 0.1 eV for 29 (18%), by 1.12 eV at most, and only a higher one for 25. It found one for 1 of the 2 that had none.", "In 14 random cases with no spin in the narrower cells, VASP's r²SCAN+rVV10 gave the saddles' heights over their two ends within 0.008 eV of this program's on average (1.0% of their mean size), and 0.04 eV at worst."], "outcome": "The top is a saddle that was converged on DFT's forces, with a negative curvature along its mode. DFT relaxations from its two sides gave the structures before and after it. Those could stop at 0.05 eV/Å, so either may be a shelf and no true minimum.", "top_above_the_reactants_eV": {"covered": {"rev-vdW-DF2": 0.56, "r²SCAN+rVV10": 0.66, "optB88-vdW": 0.55, "RPBE": 0.6, "range": "0.11 eV, 19% of their mean size (0.11 eV without RPBE)"}, "clean": {"rev-vdW-DF2": 0.11, "r²SCAN+rVV10": 0.06, "optB88-vdW": 0.23, "RPBE": 0.56}}, "top_above_the_free_molecule_eV": {"covered": {"rev-vdW-DF2": -3.67, "r²SCAN+rVV10": -4.15, "optB88-vdW": -3.7, "RPBE": -0.28, "range": "3.87 eV, 131% of their mean size (0.48 eV without RPBE)", "signs": "agree"}, "clean": {"rev-vdW-DF2": -5.42, "r²SCAN+rVV10": -6.06, "optB88-vdW": -5.31, "RPBE": -1.76}}, "rise_of_the_top_from_the_clean_face_eV": {"rev-vdW-DF2": 1.75, "r²SCAN+rVV10": 1.92, "optB88-vdW": 1.61, "RPBE": 1.49, "range": "0.43 eV, 25% of their mean size (0.31 eV without RPBE)", "signs": "agree"}, "entrance": "PET-MAD pressed the molecule through the layer onto the slab and lifted it off in several ways, and DFT relaxed only the highest point of the lowest one or two, with the height of its centre held and springs that keep its bonds from stretching far, which can raise it. A point whose layer then moved by over 0.8 Å is passed over, so the easiest way in may be lower. It lay 3.2 Å from the slab, and at -0.63 eV against the free molecule in rev-vdW-DF2. So no clear barrier over the gas was seen, but the potential may hide one further in.", "rates": {"about": "By transition-state theory, at kT/h over the highest in free energy of the top and the two sides, with no tunnelling, diffusion or count of equivalent paths. Where two fragments meet, a constant is per site, and is to be multiplied by both coverages. The adsorbate's atoms vibrate harmonically on a rigid slab, with imaginary modes and those under 50 cm⁻¹ raised to that, which understates the entropy of what is loosely bound. They leave out the layer's own vibrations and the entropy of its arrangements. The products apart have no energy here, so no rise to them is counted.", "°C": [200, 300, 400], "forward": {"rev-vdW-DF2_zero_point_change_to_the_top_eV": -0.02, "rev-vdW-DF2_prefactor_over_the_top_at_300_°C_per_s": "3.7e+12", "log10_rate_constant_per_s": {"rev-vdW-DF2": [6.7, 7.8, 8.5], "r²SCAN+rVV10": [5.6, 6.9, 7.7], "optB88-vdW": [6.9, 7.9, 8.6], "RPBE": [6.3, 7.4, 8.2], "range": [1.3, 1.0, 0.9], "range_without_RPBE": [1.3, 1.0, 0.9]}}, "from_the_gas": {"about": "Of an ideal gas that is trapped at every collision, and then either leaves or takes this step, on 15 sites a nm². It assumes a free way to where the path begins, which may be a ready hole in the layer, so the real chance may be orders of magnitude lower.", "collisions_per_site_and_s_at_10_Pa": [4600.0, 4200.0, 3900.0], "log10_chance_per_collision_if_the_way_in_is_free": {"rev-vdW-DF2": [0.0, 0.0, 0.0], "r²SCAN+rVV10": [0.0, 0.0, 0.0], "optB88-vdW": [0.0, 0.0, 0.0], "RPBE": [-5.8, -6.3, -6.5], "range": [5.8, 6.3, 6.5], "range_without_RPBE": [0.0, 0.0, 0.0]}}}, "in_rev-vdW-DF2": {"apart": {"Mo((CH3)3CN)2Cl2*": "Mo to 3 Mo; N to 1 Mo (×2); Cl to 3 Mo (×2)"}, "along_the_path": {"before": {"eV_against_the_top_on_the_structures_mesh": -0.14, "parting_Mo1–Cl30_Å": 2.51, "bonded": "Mo to 4 Mo; N to 1 Mo; N to 2 Mo; Cl to 1 Mo; Cl to 2 Mo"}, "top": {"eV_against_the_top_on_the_structures_mesh": 0.0, "parting_Mo1–Cl30_Å": 3.18, "bonded": "Mo to 4 Mo; N to 1 Mo; N to 2 Mo; Cl to 2 Mo; Cl to 3 Mo"}, "after": {"eV_against_the_top_on_the_structures_mesh": -0.55, "parting_Mo1–Cl30_Å": 4.66, "bonded": "Mo to 4 Mo; N to 1 Mo; N to 2 Mo; Cl to 3 Mo; Cl to 2 Mo"}}, "at_the_top": {"bonds_to_the_slab_Å": {"Mo1–Mo(s)": [2.44, 2.73, 2.74, 3.27], "N15–Mo(s)": [2.0], "N29–Mo(s)": [2.18, 2.22], "Cl30–Mo(s)": [2.48, 2.64], "Cl31–Mo(s)": [2.56, 2.87, 2.95]}, "own_bonds_Å": {"C2–C6": 1.53, "C6–C7": 1.54, "C6–C11": 1.54, "Mo1–N15": 1.93, "C6–N15": 1.49, "C16–C20": 1.54, "C20–C21": 1.53, "C20–C25": 1.53, "Mo1–N29": 2.0, "C20–N29": 1.51, "Mo1–Cl31": 2.63}, "bader_charge_e": -1.66, "bader_charges_e": {"Mo1": 1.07, "C2": 0.02, "C6": 0.34, "C7": 0.02, "C11": 0.02, "N15": -1.07, "C16": -0.01, "C20": 0.32, "C21": 0.01, "C25": 0.01, "N29": -1.17, "Cl30": -0.6, "Cl31": -0.58}, "work_function_eV": {"the_layer_alone": 4.84, "with_it": 4.05}, "wavenumbers_cm-1": "59i 59 66 68 79 79 91 107 132 138 148 180 191 198 207 217 228 240 244 245 254 271 285 291 303 318 329 370 373 380 404 482 489 508 520 585 593 763 775 864 888 894 897 900 916 922 934 992 1001 1003 1009 1137 1149 1186 1190 1198 1207 1332 1336 1338 1340 1365 1369 1401 1414 1416 1417 1420 1431 1437 1438 1441 1446 1451 1459 2904 2906 2930 2936 2940 2946 2973 2981 2993 2999 3005 3010 3015 3018 3026 3031 3033 3048", "to_the_nearest_spectators_Å": ["H22–H(l) 2.07", "H26–H(l) 2.16", "H3–H(l) 2.22"], "structure_Å": "Mo1 0.00 0.00 2.00; C2 -0.16 -4.13 3.48; H3 -1.17 -4.22 3.06; H4 0.55 -4.65 2.82; H5 -0.15 -4.64 4.46; C6 0.23 -2.66 3.68; C7 -0.74 -2.05 4.71; H8 -0.63 -2.56 5.68; H9 -0.55 -0.98 4.87; H10 -1.78 -2.16 4.37; C11 1.68 -2.62 4.22; H12 1.95 -1.61 4.55; H13 2.38 -2.94 3.44; H14 1.78 -3.30 5.08; N15 0.17 -1.88 2.42; C16 1.29 1.39 4.37; H17 0.47 2.12 4.32; H18 1.81 1.51 5.33; H19 0.85 0.37 4.38; C20 2.28 1.56 3.20; C21 2.82 2.98 3.25; H22 3.59 3.14 2.47; H23 2.03 3.73 3.11; H24 3.31 3.16 4.22; C25 3.44 0.58 3.40; H26 4.25 0.77 2.68; H27 3.86 0.70 4.41; H28 3.12 -0.46 3.27; N29 1.53 1.28 1.91; Cl30 -0.90 3.03 2.27; Cl31 -2.57 -0.52 2.19; Mo(s) 0.11 -2.24 0.45; Mo(s) -1.02 0.20 -0.20; Mo(s) 0.85 2.67 0.32; Mo(s) 1.88 0.25 0.03; Mo(s) -1.79 2.82 -0.04; Mo(s) -2.68 -2.33 -0.03; Mo(s) -3.67 0.21 0.01; H(l) 4.09 4.49 0.99; H(l) 4.96 1.91 0.98; H(l) -1.46 -3.34 1.04"}}, "notes": ["On the clean face, the Mo–Cl distance is already 3.14 Å in the minimum before the saddle, which is past what counts as a bond. "], "doubts": ["Some of these results are doubtful; see the notes after them."], "notes_on_the_results": {"doubts": ["In rev-vdW-DF2 1 of 5 starts of Mo((CH3)3CN)2Cl2* on the clean face didn't stay as they were. The lowest of those became Mo((CH3)3CN)2Cl* + Cl*, 0.01 eV below the given state, which may be short-lived.", "On PET-MAD 58 of 112 starts of Mo((CH3)3CN)2Cl2* on the clean face broke up, so it may split as it lands. Its state is only the lowest that stayed whole."]}, "run_times": ["a search for a fragment's layers with the learned potential PET-MAD (142 atoms): 2,122 s on 16 vCPUs (AMD EPYC).", "anneals by molecular dynamics, and relaxations with a learned potential, and not DFT (120 atoms): 104 s on one shared H100.", "relaxations with a learned potential, and not DFT (120 atoms): 1 s on one shared H100.", "rev-vdW-DF2 relaxation of a slab in our DFT code, 4 runs (120 atoms): 72 to 83 s each on 16 vCPUs (AMD EPYC).", "rev-vdW-DF2 single point on a slab in our DFT code, with a search for lower electronic states, 3 runs (120 atoms): 57 to 734 s each on 16 vCPUs (AMD EPYC).", "a search for a fragment's poses with the learned potential PET-MAD (131 atoms): 2,173 s on 16 vCPUs (AMD EPYC).", "a search for a step's saddles with the learned potential PET-MAD, 2 runs (131 to 151 atoms): 1,099 to 2,692 s each on 16 vCPUs (AMD EPYC, Intel Xeon).", "a search for a fragment's poses among spectators with the learned potential PET-MAD (151 atoms): 1,327 s on 16 vCPUs (Intel Xeon).", "rev-vdW-DF2 search for a saddle and its ends in our DFT code, with the learned potential PET-MAD choosing the steps (151 atoms): 1,986 s on 16 vCPUs (Intel Xeon).", "r²SCAN+rVV10 single point on a slab in our DFT code, with a search for lower electronic states, 2 runs (120 to 151 atoms): 262 to 1,113 s each on 16 vCPUs (AMD EPYC, Intel Xeon).", "optB88-vdW single point on a slab in our DFT code, with a search for lower electronic states, 2 runs (120 to 151 atoms): 132 to 160 s each on 16 vCPUs (AMD EPYC).", "RPBE single point on a slab in our DFT code, with a search for lower electronic states, 2 runs (120 to 151 atoms): 77 to 151 s each on 16 vCPUs (AMD EPYC, Intel Xeon).", "a run of our DFT code that needed more memory (151 atoms): 271 s on 16 vCPUs (AMD EPYC).", "rev-vdW-DF2 single point on a slab in our DFT code, with a search for lower electronic states (151 atoms): 334 s on 32 vCPUs (AMD EPYC).", "rev-vdW-DF2 force constants of an adsorbate by finite differences in our DFT code, 6 runs (151 atoms): 1,450 to 4,408 s each on 16 vCPUs (AMD EPYC, Intel Xeon)."]}